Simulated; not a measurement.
{"formula": "YCuO2", "space_group": "P6_3/mmc", "property": "infrared spectrum", "method": {"name": "r²SCAN, from the harmonic vibrations at Γ and the Born charges", "program": "dft", "known_error": "In our tests of r²SCAN on 200 measured infrared and Raman lines of 41 crystals, half of the frequencies were within 1.6% and nine in ten within 7%, soft ones worst, but no intensity was compared with a measurement."}, "notes": ["By symmetry, the optical modes are A1g + E1g + 2E2g, seen in Raman spectra alone; 2A2u + 2E1u, seen in infrared spectra alone; and 2B1g + 2B2u + 2E2u, seen in neither.", "The lines are at their harmonic, transverse frequencies. Stability away from Γ wasn't calculated. Only some are described one by one, mostly the strongest. Intensities are areas, averaged over directions and for a mole of the formula as it's written. A relative one has the largest as 100, and is null where symmetry forbids the line. Brackets give the direction of the field that is absorbed. Only the main shares of the kinetic energy are given. A line with no motion named may still stretch bonds.", "The remaining notes are on the crystal's structure and ground state.", "r²SCAN binds monovalent Cu in oxides too weakly against divalent Cu and the metal, by about 0.1 eV for each Cu atom in our test against measurement. So it makes Cu₂O unstable against CuO and Cu, though the real one is stable.", "r²SCAN puts Cu's and Ag's filled d levels too high, so such a compound's gap is typically 0.8 to 1.5 eV too narrow, and can close."], "values": {"infrared_active_lines": 4, "strongest_line_cm-1": 329, "its_intensity_km_per_mol": 1383, "total_intensity_km_per_mol": 2272, "highest_polar_longitudinal_frequency_cm-1": 726, "lines": [{"frequency_cm-1": 38, "symmetry": "E2u", "relative_intensity": null, "raman_active": false, "kinetic_energy": "Y 75%, O 25%"}, {"frequency_cm-1": 128, "symmetry": "E1u (⊥ c)", "relative_intensity": 4, "raman_active": false, "kinetic_energy": "Cu 63%, Y 35%"}, {"frequency_cm-1": 250, "symmetry": "A2u (∥ c)", "relative_intensity": 12, "raman_active": false, "kinetic_energy": "Y 51%, Cu 39%"}, {"frequency_cm-1": 329, "symmetry": "E1u (⊥ c)", "relative_intensity": 100, "raman_active": false, "kinetic_energy": "O 81%, Y 17%", "motion": "bends CuO₂ groups"}, {"frequency_cm-1": 621, "symmetry": "A2u (∥ c)", "relative_intensity": 48, "raman_active": false, "kinetic_energy": "O 73%, Cu 26%", "motion": "stretches Cu–O antisymmetrically"}, {"frequency_cm-1": 733, "symmetry": "B1g", "relative_intensity": null, "raman_active": false, "kinetic_energy": "O 83%, Cu 17%", "motion": "stretches Cu–O antisymmetrically"}], "all_absorbing_lines_cm-1": [128, 250, 329, 621], "their_relative_intensities": [4, 12, 100, 48]}, "structure": {"cell": {"a": 3.533, "c": 11.329}, "sites": [["Y", "2a", 0, 0, 0], ["Cu", "2c", "1/3", "2/3", 0.25], ["O", "4f", "1/3", "2/3", 0.0904]], "relaxed_in": "r²SCAN", "starting_structure": "a calculated one from the Materials Project"}, "ground_state": {"method": "r²SCAN", "program": "dft", "energy_above_hull_meV_per_atom": 20, "magnetic_order": "none"}, "notes_on_the_results": {"notes": ["The Born charges, as means over directions and each element's atoms, are 3.92 for Y, 0.42 for Cu and −2.17 for O."]}, "run_times": {"this_property": ["r²SCAN DFPT Γ-point phonons, permittivity and Born charges with their ground state (8 atoms, 98 k-points, 128-point k-mesh for the field's response in a reduced basis): 87 s on 4 vCPUs (AMD EPYC)."]}}